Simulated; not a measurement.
{"formula": "C4H12N6NiS2", "space_group": "P2_1/c", "property": "orbital make-up of the electronic states", "method": {"name": "r²SCAN+rVV10, with Löwdin's projections of the states", "program": "our DFT code", "known_error": "In our tests on 61 crystals, our DFT code and VASP agreed within 0.05 eV on a centre and 1 point on a share nine times in ten, but another choice of orbitals often changes a share by 10 to 60% of itself, and typically moves a centre by 0.1 eV, or by 0.3 for an early metal's d and 0.7 for a metal's p."}, "notes": ["Our DFT code projects the states on free atoms' orbitals, made orthogonal by Löwdin's method, and our own script averages over energy, so counts and shares are approximate.", "A shell's centre is the mean energy of the middle 80% of its filled states, over all its element's atoms, and its marks are the means around their 10% and 90% points. Its count includes its share of the bonds, so a formally empty shell has one too.", "Energies are from the valence-band top, and states are counted down to −12 eV. A shell may have gaps between its marks, so its centre is a mean and needn't be a level. Weight in a distant band can pull a mark far out, and the centre too.", "The shares of the highest filled and the lowest empty state are means over any states that are degenerate with them. Those within 0.3 eV can differ, since a flatter band nearby can outweigh that state.", "The rest of the states lies in shells that aren't named, such as most elements' outer s, or in no orbital, as between the atoms. Most metals' empty p shells aren't projected on, so their neighbours' counts and shares take in part of that weight."], "caution": "Some of these results are doubtful; see the notes after them.", "structure": {"cell": {"a": 9.842, "b": 4.55, "c": 11.903, "beta": 120.98}, "sites": [["Ni", "2a", 0, 0, 0], ["C", "4e", 0.2334, 0.1106, 0.705], ["C", "4e", 0.3761, 0.7382, 0.3843], ["N", "4e", 0.023, 0.7432, 0.3809], ["N", "4e", 0.1104, 0.0925, 0.7179], ["N", "4e", 0.3678, 0.532, 0.2889], ["H", "4e", 0.0645, 0.6223, 0.3304], ["H", "4e", 0.1084, 0.603, 0.9365], ["H", "4e", 0.2861, 0.5906, 0.8371], ["H", "4e", 0.36, 0.6294, 0.4586], ["H", "4e", 0.4649, 0.5039, 0.2819], ["H", "4e", 0.4932, 0.6622, 0.9323], ["S", "4e", 0.2335, 0.1829, 0.0803]], "relaxed_in": "r²SCAN+rVV10", "starting_structure": "a measured one from the Crystallography Open Database"}, "values": {"filled_shells": {"Ni 3d": {"electrons_per_atom": 8.7, "centre_eV": -1.15, "lower_mark_eV": -3.7, "upper_mark_eV": -0.1}, "C 2p": {"electrons_per_atom": 2.5, "centre_eV": -6.27, "lower_mark_eV": -8.7, "upper_mark_eV": -4.3}, "N 2p": {"electrons_per_atom": 3.6, "centre_eV": -5.85, "lower_mark_eV": -9.9, "upper_mark_eV": -1.4}, "H 1s": {"electrons_per_atom": 0.5, "centre_eV": -6.87, "lower_mark_eV": -10.0, "upper_mark_eV": -3.4}, "S 3p": {"electrons_per_atom": 4.4, "centre_eV": -3.09, "lower_mark_eV": -6.7, "upper_mark_eV": -1.2}}, "shares_within_0.3_eV_of_the_valence_band_top_percent": {"Ni 3d": 73, "S 3p": 16, "N 2p": 5, "H 1s": 1, "C 2p": 1, "the rest": 5}, "shares_within_0.3_eV_of_the_conduction_band_bottom_percent": {"Ni 3d": 47, "S 3p": 24, "N 2p": 15, "C 2p": 2, "H 1s": 2, "the rest": 11}, "shares_of_the_highest_filled_state_percent": {"Ni 3d": 62, "S 3p": 28, "N 2p": 7, "H 1s": 1, "the rest": 2}, "shares_of_the_lowest_empty_state_percent": {"Ni 3d": 47, "S 3p": 23, "N 2p": 12, "H 1s": 3, "C 2p": 3, "the rest": 12}}, "ground_state": {"method": "r²SCAN+rVV10", "program": "our DFT code", "energy_above_hull_meV_per_atom": 178, "magnetic_order": "none"}, "notes_on_the_results": {"notes": ["What a shell has below the lowest energy that is counted, as in the 2s bands of N, O and F, is left out, so its count can be short. That limit may run through a band here, so the marks and centres of H 1s may depend on it.", "The remaining notes are on the crystal's structure and ground state.", "In our tests on crystals of molecules, so narrow a gap in r²SCAN+rVV10 was typically 40 to 50% narrower than HSE06's."]}, "run_times": {"this_property": ["Our DFT code, r²SCAN+rVV10 single point with density of states (50 atoms, 54 k-points, 432-point k-mesh for the density of states): 69 s on 16 vCPUs (AMD EPYC)."]}}